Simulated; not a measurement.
{"formula": "BaAu2(SO4)4", "space_group": "C2/m", "property": "Seebeck coefficient against doping and temperature", "of": {"carriers": "electrons"}, "method": {"name": "Boltzmann equation at a constant relaxation time, on r²SCAN's bands with spin–orbit coupling", "program": "The DFT code and BoltzTraP2 26.3.1", "known_error": "In our only tests with gaps over 1 eV in r²SCAN, on three oxides and TiCoSb, whose gaps reach 2.2 eV, it fell short of all 14 measured coefficients, typically by a third. Our checks add no k-points between the lines that a note describes, so a value can occasionally be off by several times what they show, above all where many bands cross near an edge, as in a supercell."}, "notes": ["Each mass is that of one parabolic band with as many electrons and the same conductivity or Seebeck coefficient.", "While one sign of carrier conducts, the coefficient depends on how the relaxation time changes with energy, and not on its length. The second set of values has scattering in proportion to the density of states, which in doped crystals missed measurements by more, nearly always falling short, and sometimes had the wrong sign.", "Doping only moves the Fermi level in the static crystal's bands, which is crude at 10²¹ per cm³. Phonon drag and polarons are left out, and whether the crystal can be so doped or so heated isn't calculated.", "The remaining notes are on the crystal's structure and ground state.", "In our tests on compounds of Rh, Ir, Pd, Pt or Au with oxygen or a halogen, the gap in r²SCAN was typically 30 to 50% narrower than HSE06's, which may itself be too wide."], "caution": "Some of these results are doubtful; see the notes after them.", "values": {"net_doping_per_cm3": [1e+18, 1e+19, 1e+20, 1e+21], "seebeck_coefficient_microvolt_per_K": {"300 K": [-750, -551, -352, -143], "600 K": [-792, -594, -395, -196], "900 K": [-813, -614, -416, -215]}, "seebeck_coefficient_with_scattering_by_density_of_states_microvolt_per_K": {"300 K": [-764, -565, -366, -166], "600 K": [-836, -638, -440, -245], "900 K": [-849, -650, -452, -250]}, "seebeck_coefficient_by_axis_microvolt_per_K": {"best conducting": {"300 K": [-740, -541, -342, -129], "600 K": [-832, -633, -435, -240], "900 K": [-846, -647, -449, -248]}, "second": {"300 K": [-764, -565, -366, -162], "600 K": [-747, -548, -348, -137], "900 K": [-754, -555, -356, -146]}, "third": {"300 K": [-738, -539, -340, -127], "600 K": [-755, -556, -357, -149], "900 K": [-767, -569, -370, -164]}}, "conductivity_over_relaxation_time_1e18_per_ohm_m_s": {"300 K": [0.0013, 0.013, 0.13, 1.1], "600 K": [0.00081, 0.0081, 0.08, 0.73], "900 K": [0.00066, 0.0066, 0.066, 0.62]}, "conductivity_over_relaxation_time_by_axis_1e18_per_ohm_m_s": {"best conducting": {"300 K": [0.0021, 0.021, 0.2, 1.7], "600 K": [0.0013, 0.013, 0.13, 1.2], "900 K": [0.0013, 0.013, 0.13, 1.3]}, "second": {"300 K": [0.0016, 0.016, 0.16, 1.4], "600 K": [0.0011, 0.011, 0.1, 0.87], "900 K": [0.00067, 0.0067, 0.066, 0.56]}, "third": {"300 K": [0.00015, 0.0015, 0.015, 0.12], "600 K": [7.8e-05, 0.00078, 0.0077, 0.065], "900 K": [5.2e-05, 0.00052, 0.0051, 0.045]}}, "fermi_level_above_the_conduction_band_bottom_eV": {"300 K": [-0.19, -0.14, -0.08, -0.01], "600 K": [-0.42, -0.3, -0.18, -0.05], "900 K": [-0.65, -0.47, -0.29, -0.1]}, "conductivity_mass_in_electron_masses": {"300 K": [22, 22, 22, 26], "600 K": [35, 35, 35, 39], "900 K": [43, 43, 43, 46]}, "seebeck_mass_in_electron_masses": {"300 K": [7.3, 7.3, 7.1, 5.7], "600 K": [5.1, 5.1, 5.0, 4.6], "900 K": [4.0, 3.9, 3.9, 3.6]}, "highest_power_factor_over_relaxation_time_1e10_W_per_m_K2_s": {"300 K": 2.6, "600 K": 2.8, "900 K": 2.9}, "doping_at_that_power_factor_per_cm3": {"300 K": 5e+20, "600 K": 1e+21, "900 K": 1e+21}, "seebeck_coefficient_at_that_power_factor_microvolt_per_K": {"300 K": -202, "600 K": -196, "900 K": -215}, "gap_of_these_bands_eV": 2.34}, "structure": {"cell": {"a": 9.74, "b": 9.14, "c": 9.209, "beta": 112.21}, "sites": [["Ba", "2a", 0, 0, 0], ["Au", "2c", 0, 0, 0.5], ["Au", "2d", 0, 0.5, 0.5], ["S", "8j", 0.1579, 0.2494, 0.7262], ["O", "8j", 0.0208, 0.3483, 0.6634], ["O", "8j", 0.1369, 0.1637, 0.8474], ["O", "8j", 0.1583, 0.1515, 0.5909], ["O", "8j", 0.2077, 0.1662, 0.23]], "relaxed_in": "r²SCAN", "starting_structure": "a calculated one from the Materials Project"}, "ground_state": {"method": "r²SCAN", "program": "dft", "energy_above_hull_meV_per_atom": 0, "magnetic_order": "none"}, "notes_on_the_results": {"notes": ["The electrons are so heavy that they may hop rather than move in bands, which the calculation assumes.", "The bands have a gap of 2.34 eV, against a gap of 2.29 eV without spin–orbit coupling.", "Within 0.3 eV of their bottom, the conduction bands have minima at the zone-boundary point k = (0, 1, 0) (one valley) and at the zone-boundary point k = (0.5, 0.5, −0.5) (one valley, 0.12 eV higher). Here k is in the reciprocal axes of the conventional cell. Valleys with a barrier of under 15 meV between them count as one. Where two bands cross, the interpolation can make the crossing look like a valley.", "The sums count the calculated bands' states within 1.2 eV of the band edges, with BoltzTraP2's limit on the Fermi function's argument (fd._FD_XMAX) set to 60. For the second set, our script finds the mean squared velocity at each energy in bins of 0.005 meV, on up to eight randomly shifted k-meshes.", "BoltzTraP2 interpolated the bands from 248 k-points that symmetry leaves distinct, and misses further points near the edges by about 1 meV. The crystal's lattice planes lie up to 8.5 Å apart, so each k-point near a band edge was put on a line of 12 across the zone, at right angles to those planes. As a check, the sums were repeated with lines of half as many, and with a Fourier series that is smoother from one line to the next, each time with other random shifts. That changes the given tables of Seebeck coefficients and conductivities by 1% or less, with a coefficient's size taken as at least 86 μV/K and at most 500.", "The values without an axis are for grains of all orientations side by side. In so low a symmetry the axes are the conductivity's principal ones, which are found anew at each doping and temperature. It can conduct under 5% as well along the third as it does at best, so the coefficient there is of little use.", "The highest power factor is sought among the dopings of 10¹⁷ to 10²¹ per cm³ that give the coefficient the carriers' own sign, and leave the Fermi level within 0.5 eV of the gap. At 600 and 900 K it is still rising at one of those limits."]}, "run_times": {"this_property": ["r²SCAN+SOC single point with band energies, 3 runs (23 atoms, 32 k-points): from 36 s (bands at 33 k-points) to 81 s (bands at 107 k-points) on 16 vCPUs, summing to 3.0 min.", "BoltzTraP2, band interpolation and Boltzmann transport, 3 runs (23 atoms, 14 bands): from 12 s (248 irreducible k-points) to 15 s (126 irreducible k-points) on 4 vCPUs (AMD EPYC), summing to 42 s.", "BoltzTraP2, band interpolation and search for valleys (23 atoms, 14 bands, 100 irreducible k-points): 3 s on 4 vCPUs (AMD EPYC).", "Together these used 52 vCPU-minutes."]}}